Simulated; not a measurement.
{"material": "amorphous Si₅₈H₄₂ at 2.048 g/cm³", "nominal_atomic_percent": {"H": 42.0, "Si": 58.0}, "how_its_cells_were_made": "Learned potentials (NEPs) cooled 6 melts of about 143 atoms (starting temperature 1900 to 2100 K) at 4.2 to 280 K/ps, at the stated density. Of several coolings of each, the amorphous one of lowest energy was annealed by the learned potential PET-MAD. The amorphous ones were 6 from NEP89. VASP, in r²SCAN+rVV10 without spin, then relaxed each glass's atoms at 0 K. Springs hindered gas molecules from forming while it was hot. The density is an input. So fast a quench leaves far more dangling bonds than a real film has, and the composition may really crystallise or unmix.", "cell": "Number 4 of 6. One cell's values scatter about the glass's.", "atoms_in_the_cell": {"H": 60, "Si": 83}, "structure": {"method": "A learned potential's quench, last relaxed in r²SCAN+rVV10 by our DFT code.", "cubic_cell_side_angstrom": 12.47, "positions_angstrom": {"H": [[9.64, 1.85, 4.56], [7.79, 8.51, 2.44], [10.36, 9.82, 7.15], [3.74, 5.9, 12.05], [10.21, 7.89, 7.36], [8.25, 10.45, 2.2], [4.1, 1.89, 11.56], [8.01, 9.32, 0.23], [8.17, 2.59, 7.76], [11.15, 5.7, 7.28], [9.23, 0.53, 11.93], [0.32, 7.05, 6.74], [6.25, 10.23, 11.29], [3.23, 3.89, 3.82], [4.84, 9.0, 10.17], [12.39, 8.78, 7.46], [7.69, 2.59, 5.44], [11.41, 10.62, 8.69], [6.21, 4.48, 0.63], [5.96, 5.11, 10.52], [3.65, 12.38, 10.29], [7.32, 11.92, 0.24], [1.09, 11.02, 10.57], [9.76, 4.98, 1.65], [11.39, 10.77, 10.9], [11.25, 1.35, 6.74], [11.48, 6.81, 5.0], [9.9, 7.84, 1.86], [12.02, 8.7, 10.01], [9.23, 11.99, 3.84], [10.24, 0.77, 9.83], [5.49, 0.16, 11.38], [7.61, 1.41, 3.94], [9.99, 10.02, 2.79], [4.88, 9.31, 0.86], [9.37, 2.78, 0.62], [9.83, 10.82, 0.28], [7.6, 3.48, 9.95], [4.35, 4.19, 11.18], [1.95, 0.29, 1.4], [6.18, 3.0, 4.18], [6.4, 6.82, 1.44], [9.02, 4.05, 6.27], [10.22, 2.75, 8.37], [7.27, 1.85, 12.26], [1.78, 3.52, 8.94], [8.37, 6.94, 0.23], [8.63, 1.18, 1.78], [2.19, 10.9, 12.41], [7.81, 3.59, 1.67], [9.63, 2.68, 10.71], [0.63, 0.43, 5.0], [8.71, 4.65, 12.12], [2.32, 5.24, 9.99], [6.1, 3.1, 8.1], [0.22, 11.1, 6.79], [10.33, 5.36, 4.9], [10.51, 8.62, 11.84], [2.49, 11.14, 6.73], [12.12, 0.01, 9.12]], "Si": [[0.01, 5.19, 2.59], [11.73, 5.0, 9.81], [5.83, 4.4, 3.79], [11.6, 8.22, 4.63], [1.26, 6.1, 9.4], [10.01, 0.51, 6.68], [2.81, 7.34, 3.86], [12.35, 12.25, 3.87], [0.08, 9.64, 1.2], [11.55, 6.16, 0.63], [11.24, 11.07, 12.34], [10.3, 2.67, 3.52], [3.46, 11.27, 2.98], [10.36, 2.63, 12.0], [7.75, 9.14, 6.0], [7.76, 0.53, 11.79], [7.03, 11.12, 2.71], [3.55, 11.59, 9.02], [3.82, 3.13, 6.62], [7.56, 9.53, 11.29], [9.43, 12.42, 8.91], [2.82, 9.79, 6.2], [5.35, 1.68, 1.81], [7.22, 0.4, 9.56], [1.33, 8.99, 4.59], [8.87, 4.17, 2.53], [4.38, 1.02, 5.91], [0.54, 1.21, 9.07], [1.77, 10.15, 9.57], [11.43, 4.43, 4.54], [12.02, 4.26, 11.92], [4.49, 2.87, 10.54], [2.39, 2.65, 3.72], [6.51, 2.6, 9.44], [5.14, 4.0, 1.56], [11.69, 0.84, 0.04], [10.04, 9.51, 5.73], [6.65, 10.89, 5.0], [8.35, 5.39, 6.22], [9.35, 5.99, 12.13], [9.9, 6.46, 7.54], [9.1, 10.26, 9.66], [5.96, 7.66, 6.18], [4.74, 4.95, 5.74], [9.65, 6.54, 9.86], [5.8, 6.17, 9.5], [1.95, 6.34, 1.98], [7.39, 0.92, 2.57], [1.93, 8.0, 10.55], [1.24, 10.61, 2.96], [0.87, 3.07, 2.08], [6.86, 7.4, 2.74], [5.1, 10.67, 1.45], [10.57, 8.59, 10.34], [4.76, 0.09, 0.21], [11.66, 3.12, 8.45], [10.82, 8.81, 2.52], [7.4, 9.47, 8.27], [8.04, 1.71, 6.57], [1.19, 5.91, 7.11], [3.96, 0.98, 3.58], [7.46, 7.71, 9.82], [7.79, 5.64, 3.94], [10.28, 11.62, 4.82], [1.19, 1.34, 11.33], [4.5, 10.15, 4.67], [2.51, 0.82, 7.63], [1.62, 3.37, 12.38], [11.8, 1.4, 2.3], [5.87, 11.3, 8.49], [3.22, 4.94, 0.61], [3.97, 8.18, 7.36], [2.48, 12.36, 0.06], [6.37, 0.08, 6.57], [0.93, 7.67, 0.28], [4.11, 7.78, 9.69], [6.32, 5.62, 7.26], [0.12, 10.16, 7.94], [3.07, 6.45, 5.98], [5.03, 8.0, 4.04], [1.73, 2.4, 5.91], [3.08, 2.83, 8.72], [0.13, 3.93, 6.48]]}}, "density": {"method": "It's an input.", "g_per_cm3": 2.05}, "pressure": {"method": "The static pressure at that density, in r²SCAN+rVV10 by our DFT code.", "known_error": "It was within 1.5 GPa of VASP's in 19 films. It depends on the quench, and isn't a prediction of a deposited film's stress.", "gpa": 5.2}, "thermal_conductivity": {"method": "Calculated by the harmonic theory of Allen and Feldman, in r²SCAN+rVV10 without spin, by our plane-wave PAW DFT code. That relaxed the cell's atoms again at its volume, to 0.003 eV/Å, and found its force constants by perturbation theory, at 500 eV and the k-point (¼, ¼, ¼). They were interpolated to 4×4×4 wavevectors. The long-ranged forces of the Born charges are left out in this cell, where the filled and empty levels at that k-point, which may be a defect's, lie within 0.5 eV, and the levels there are smeared by 0.05 eV. A mode's diffusivity sums its couplings to the others by the heat flux, and we gave that sum's delta function a Gaussian's standard deviation of 1.1 meV, which is four spacings of the lower half of the modes. The modes have Bose–Einstein statistics, and the structure is frozen at every temperature. Anharmonicity, the long free paths of sound waves, any electrons' heat and a film's interfaces are left out.", "known_error": "It failed its check, and can read far too low. For 17 films of silicon nitride, silicon and carbon at room temperature, it gave a median 0.7 of the measured value, and 0.4 to 1.0 for eight in ten. It told them apart no better than one constant does. Hydrogenated silicon came out at a third of the measured value, and a bulk diamond-like carbon at under a tenth. Three carbon films read 0.8 to 1.5 at room temperature, and 0.4 to 0.9 at 100 K.", "cautions": ["Some of these results are doubtful; see the notes after them."], "at_300_k_w_per_m_k": 0.512, "along_x_y_and_z_at_300_k_w_per_m_k": [0.506, 0.537, 0.495], "by_temperature_w_per_m_k": {"100 K": 0.318, "150 K": 0.399, "200 K": 0.451, "250 K": 0.487, "300 K": 0.512, "400 K": 0.543, "500 K": 0.561, "600 K": 0.571}, "notes_on_the_results": {"cautions": ["In this cell, halving or doubling the Gaussian changes the value at 100 K by 11%."]}}, "run_times": ["r²SCAN+rVV10 relaxation, perturbation theory and Allen–Feldman sums in our DFT code (143 atoms): 1,831 s on 16 vCPUs (AMD EPYC)."]}